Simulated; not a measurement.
{"formula": "YAg2SbS4", "space_group": "P2/m", "property": "Seebeck coefficient against doping and temperature", "of": {"carriers": "electrons"}, "method": {"name": "Boltzmann equation at a constant relaxation time, on r²SCAN's bands with spin–orbit coupling", "program": "The DFT code and BoltzTraP2 26.3.1", "known_error": "In our tests on 18 doped crystals with gaps under 1 eV in r²SCAN, it missed 76 measured coefficients by 24 μV/K in the median, and nine in ten by under 100."}, "notes": ["BoltzTraP2 interpolated the bands from 596 k-points that symmetry leaves distinct, and misses further points near the edges by about 1 meV.", "Each mass is that of one parabolic band with as many electrons and the same conductivity or Seebeck coefficient. Those are of the electrons alone, and count the undoped crystal's own among them.", "The values without an axis are for grains of all orientations side by side. In so low a symmetry the axes are the conductivity's principal ones, which are found anew at each doping and temperature.", "While one sign of carrier conducts, the coefficient depends on how the relaxation time changes with energy, and not on its length. The second set of values has scattering in proportion to the density of states, which in doped crystals missed measurements by more, nearly always falling short, and sometimes had the wrong sign.", "Doping only moves the Fermi level in the static crystal's bands, which is crude at 10²¹ per cm³. Phonon drag and polarons are left out, and whether the crystal can be so doped or so heated isn't calculated.", "The remaining notes are on the crystal's structure and ground state.", "r²SCAN puts Cu's and Ag's filled d levels too high, so such a compound's gap is typically 0.6 to 1.1 eV too narrow, and can close."], "caution": "Some of these results are doubtful; see the notes after them.", "structure": {"cell": {"a": 6.645, "b": 3.972, "c": 6.937, "beta": 110.98}, "sites": [["Ag", "1a", 0, 0, 0], ["Ag", "1f", 0, 0.5, 0.5], ["Y", "1e", 0.5, 0.5, 0], ["Sb", "1g", 0.5, 0, 0.5], ["S", "2m", 0.259, 0, 0.7496], ["S", "2n", 0.2531, 0.5, 0.2466]], "relaxed_in": "r²SCAN", "starting_structure": "a calculated one from the Alexandria database"}, "values": {"net_doping_per_cm3": [1e+18, 1e+19, 1e+20, 1e+21], "seebeck_coefficient_microvolt_per_K": {"300 K": [-403, -217, -85, -39], "600 K": [-441, -331, -172, -72], "900 K": [-64, -334, -235, -98]}, "seebeck_coefficient_with_scattering_by_density_of_states_microvolt_per_K": {"300 K": [-316, -150, -33, -16], "600 K": [-355, -240, -81, -31], "900 K": [-78, -244, -129, -44]}, "seebeck_coefficient_by_axis_microvolt_per_K": {"best conducting": {"300 K": [-407, -220, -84, -39], "600 K": [-491, -329, -166, -70], "900 K": [-231, -365, -228, -94]}, "second": {"300 K": [-402, -216, -86, -39], "600 K": [-357, -332, -177, -74], "900 K": [95, -282, -241, -103]}, "third": {"300 K": [-393, -210, -89, -40], "600 K": [-439, -336, -185, -75], "900 K": [-35, -332, -249, -103]}}, "conductivity_over_relaxation_time_1e18_per_ohm_m_s": {"300 K": [0.099, 0.97, 9.0, 82], "600 K": [0.1, 0.92, 8.9, 79], "900 K": [0.53, 1.0, 8.6, 76]}, "conductivity_over_relaxation_time_by_axis_1e18_per_ohm_m_s": {"best conducting": {"300 K": [0.16, 1.6, 15, 120], "600 K": [0.17, 1.5, 14, 120], "900 K": [0.66, 1.6, 14, 110]}, "second": {"300 K": [0.084, 0.82, 7.5, 76], "600 K": [0.096, 0.78, 7.6, 73], "900 K": [0.64, 0.93, 7.5, 70]}, "third": {"300 K": [0.053, 0.5, 4.4, 49], "600 K": [0.054, 0.47, 4.6, 47], "900 K": [0.31, 0.56, 4.7, 45]}}, "undoped_seebeck_coefficient_microvolt_per_K": {"300 K": 51, "600 K": 27, "900 K": 7}, "undoped_seebeck_coefficient_with_scattering_by_density_of_states_microvolt_per_K": {"300 K": 139, "600 K": 28, "900 K": -29}, "undoped_seebeck_coefficient_by_axis_microvolt_per_K": {"best conducting": {"300 K": 506, "600 K": 267, "900 K": 161}, "second": {"300 K": -689, "600 K": -302, "900 K": -174}, "third": {"300 K": -97, "600 K": 34, "900 K": 40}}, "undoped_conductivity_over_relaxation_time_1e18_per_ohm_m_s": {"300 K": 0.00015, "600 K": 0.05, "900 K": 0.53}, "undoped_conductivity_over_relaxation_time_by_axis_1e18_per_ohm_m_s": {"best conducting": {"300 K": 0.00025, "600 K": 0.072, "900 K": 0.66}, "second": {"300 K": 0.00014, "600 K": 0.053, "900 K": 0.61}, "third": {"300 K": 7.1e-05, "600 K": 0.026, "900 K": 0.3}}, "undoped_carriers_of_each_sign_per_cm3": {"300 K": 710000000000000.0, "600 K": 2.6e+17, "900 K": 3e+18}, "fermi_level_above_the_conduction_band_bottom_eV": {"300 K": [-0.05, 0.02, 0.15, 0.41], "600 K": [-0.16, -0.04, 0.12, 0.4], "900 K": [-0.21, -0.12, 0.07, 0.38]}, "conductivity_mass_in_electron_masses": {"300 K": [0.28, 0.29, 0.31, 0.34], "600 K": [0.3, 0.31, 0.32, 0.35], "900 K": [0.32, 0.32, 0.33, 0.37]}, "seebeck_mass_in_electron_masses": {"300 K": [0.49, 0.52, 0.65, 1.3], "600 K": [0.64, 0.66, 0.81, 1.2], "900 K": [0.83, 0.84, 0.94, 1.2]}, "highest_power_factor_over_relaxation_time_1e10_W_per_m_K2_s": {"300 K": 14, "600 K": 45, "900 K": 78}, "doping_at_that_power_factor_per_cm3": {"300 K": 6e+20, "600 K": 6e+20, "900 K": 6e+20}, "seebeck_coefficient_at_that_power_factor_microvolt_per_K": {"300 K": -54, "600 K": -95, "900 K": -125}, "with_a_coefficient_of_at_least_100_microvolt_per_K": {"highest_power_factor_over_relaxation_time_1e10_W_per_m_K2_s": {"300 K": 6.0, "600 K": 45}, "doping_at_that_power_factor_per_cm3": {"300 K": 6e+19, "600 K": 5e+20}, "seebeck_coefficient_at_that_power_factor_microvolt_per_K": {"300 K": -102, "600 K": -101}}, "gap_of_these_bands_eV": 0.47}, "ground_state": {"method": "r²SCAN", "program": "dft", "energy_above_hull_meV_per_atom": 53, "magnetic_order": "none"}, "notes_on_the_results": {"notes": ["The undoped crystal's own electrons and holes change the coefficient by 10 μV/K or more up to 10¹⁸ per cm³ at 600 K and up to 10¹⁹ at 900 K, and the second set's often at heavier doping and lower temperature too. Those values hang on the gap, and on giving electrons and holes the same relaxation time. r²SCAN usually makes a gap too narrow. HSE06 gives these bands a gap of 0.79 eV.", "The bands have a gap of 0.47 eV, against a gap of 0.50 eV without spin–orbit coupling.", "Within 0.3 eV of their bottom, the conduction bands have minima at the zone-boundary point k = (0, 0, 0.5) (one valley), at the zone-boundary point k = (0.5, 0, 0) (one valley, 0.02 eV higher), at a point near k = (0.23, 0.21, −0.23) (4 valleys, 0.19 eV higher), at the zone-boundary point k = (0, 0.5, 0.5) (one valley, 0.23 eV higher) and further off at other points. Here k is in the reciprocal axes of the conventional cell. Valleys with a barrier of under 15 meV between them count as one.", "The undoped values hang on the gap, and the coefficient above all on the assumption that electrons and holes have the same relaxation time. At 900 K the two sets disagree even in its sign, so the bands alone don't settle it. At 300 K they hold only for a perfect crystal, since a real one's defects can outnumber so few carriers.", "The highest power factor is sought among the dopings of 10¹⁷ to 10²¹ per cm³ that give the coefficient the carriers' own sign, and leave the Fermi level within 0.5 eV of the gap. At 300 and 600 K its coefficient is under 100 μV/K in size, so the carriers' own conduction of heat would leave a poor thermoelectric."]}, "run_times": {"this_property": ["r²SCAN+SOC single point with band energies, 3 runs (8 atoms, 120 k-points): from 25 s (bands at 72 k-points) to 60 s (bands at 300 k-points) on 16 vCPUs, summing to 1.9 min.", "BoltzTraP2, band interpolation and Boltzmann transport (8 atoms, 5 bands, 596 irreducible k-points): 8 s on 4 vCPUs (AMD EPYC).", "BoltzTraP2, band interpolation and search for valleys (8 atoms, 5 bands, 596 irreducible k-points): 6 s on 4 vCPUs (AMD EPYC).", "Together these used 31 vCPU-minutes."]}}